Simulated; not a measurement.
{"formula": "CaCoF5", "space_group": "Cm", "property": "orbital make-up of the electronic states", "method": {"name": "r²SCAN+U (U = 2.3 eV on Co), with Löwdin's projections of the states", "program": "our DFT code", "known_error": "In our tests on eleven compounds of Cr to Ni, VASP's U, which acts on other orbitals than our DFT code's, gave the d states 1 to 9 points more of the valence edge, in one made the lowest empty state another band's, and moved the d states' centre up by up to 0.4 eV and the anion's p down by up to 0.6 in the five where those were compared, while another choice of orbitals often changes a share by 10 to 60% of itself."}, "notes": ["Our DFT code projects the states on free atoms' orbitals, made orthogonal by Löwdin's method, and our own script averages over energy, so counts and shares are approximate.", "A shell's centre is the mean energy of the middle 80% of its filled states, over all its element's atoms, and its marks are the means around their 10% and 90% points. Its count includes its share of the bonds, so a formally empty shell has one too.", "What a shell has below the lowest energy that is counted, as in the 2s bands of N, O and F, is left out, so its count can be short.", "Energies are from the valence-band top, and states are counted down to −12 eV. A shell may have gaps between its marks, so its centre is a mean and needn't be a level. Weight in a distant band can pull a mark far out, and the centre too.", "The U lowers the filled states of the shell that it acts on and raises the empty ones, so these figures depend on its size.", "The shares of the highest filled and the lowest empty state are means over any states that are degenerate with them. Those within 0.3 eV can differ, since a flatter band nearby can outweigh that state.", "The rest of the states lies in shells that aren't named, such as most elements' outer s, or in no orbital, as between the atoms. Most metals' empty p shells aren't projected on, so their neighbours' counts and shares take in part of that weight.", "The empty d shell of Ca is projected on for the shares, and not for the counts.", "The d shell of Ca is wide enough to take in part of the neighbours' states, so its weight in the filled states can be too high.", "The remaining notes are on the crystal's structure and ground state.", "In our tests on five chlorides and bromides, the gap in r²SCAN with a U was up to 1.5 eV too narrow. We have tested no fluoride, whose gap may be several eV too narrow.", "r²SCAN+U can choose the wrong magnetic order, or give one to a crystal that really has none."], "caution": "The crystal's structure or ground state is in some doubt; see the notes after the results.", "values": {"filled_shells": {"Co 3d": {"electrons_per_atom": 6.6, "centre_eV": -4.2, "lower_mark_eV": -6.3, "upper_mark_eV": -0.4}, "F 2p": {"electrons_per_atom": 5.7, "centre_eV": -2.03, "lower_mark_eV": -4.1, "upper_mark_eV": -0.7}}, "shares_within_0.3_eV_of_the_valence_band_top_percent": {"F 2p": 59, "Co 3d": 38, "Ca 3d": 1, "the rest": 1}, "shares_within_0.3_eV_of_the_conduction_band_bottom_percent": {"Co 3d": 88, "F 2p": 12}, "shares_of_the_highest_filled_state_percent": {"F 2p": 68, "Co 3d": 31, "Ca 3d": 1, "the rest": 1}, "shares_of_the_lowest_empty_state_percent": {"Co 3d": 88, "F 2p": 11}}, "structure": {"cell": {"a": 9.187, "b": 3.872, "c": 5.241, "beta": 91.37}, "sites": [["Ca", "2a", 0, 0, 0], ["Co", "2a", 0.3228, 0, 0.5355], ["F", "2a", 0.1539, 0, 0.353], ["F", "2a", 0.2233, 0, 0.8527], ["F", "2a", 0.4374, 0, 0.2284], ["F", "2a", 0.4961, 0, 0.7427], ["F", "2a", 0.8455, 0, 0.5594]], "relaxed_in": "r²SCAN+U (U = 2.3 eV on Co)", "starting_structure": "a calculated one from the Open Quantum Materials Database"}, "ground_state": {"method": "r²SCAN+U", "program": "our DFT code", "energy_above_hull_meV_per_atom": 55, "magnetic_order": "antiferromagnetic"}, "notes_on_the_results": {"notes": ["The remaining notes are on the crystal's structure and ground state.", "The crystal lies 55 meV per atom above another structure of this formula, one from OQMD in space group C2/c.", "The electrons with a U may settle in several states, and this is the lowest that a search found in this cell."]}, "run_times": {"this_property": ["Our DFT code, r²SCAN+U single point with density of states, 2 runs (14 atoms, 150 k-points, 1,200-point k-mesh for the density of states, spin-polarised): 2.2 to 3.0 min each on 16 vCPUs (Intel Xeon).", "Of these, the runs added for the analysis of the shells (methods run: r²SCAN+U) used 36 vCPU-minutes.", "Of these, the runs added for the analysis of the band edges (methods run: r²SCAN+U) used 48 vCPU-minutes.", "A calculation may also rest on runs that weren't added for it."]}}